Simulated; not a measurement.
{"formula": "MgGeAs2", "space_group": "I-42d", "property": "point defect", "of": {"defect": "O on As's site"}, "method": {"name": "HSE06 supercell at one k-point, with the atoms relaxed from where r²SCAN left them after a search in PBEsol, and corrected for its size, with r²SCAN's changes of energy in a larger supercell of 96 atoms", "program": "VASP 6.6.1, with our DFT code for the band gap and the permittivities, and pydefect 0.10.1 for the correction", "known_error": "Twenty donors' levels were 0.13 eV from measured ones on average, but the eight deeper than 0.1 eV were 0.3 off and the worst 1.2; those tests had no larger supercell and no relaxation in the hybrid."}, "notes": ["Charges from +1 to −1 were calculated, in a supercell of 48 atoms whose images lie 10.9 Å apart. There, at one mean-value k-point, away from Γ, VASP relaxed nine defect structures with PBEsol, and then, with r²SCAN, the best at each charge that the defect held. A relaxation stops, often at its first step in the second functional, once it is predicted to gain under 4 meV more in the first or 8 meV in the second, and that gain is counted. One that runs out of steps may have up to 50 meV left. The size correction (after Kumagai and Oba) uses a static permittivity of 11.9 to 12.5 by axis.", "Only the nearest neighbours are listed, so longer bonds may be left out.", "The remaining notes are on the crystal's structure and ground state.", "The gap in r²SCAN is typically 20 to 30% too narrow, by our tests."], "caution": "Some of these results are doubtful; see the notes after them.", "values": {"host_band_gap_eV": 1.52, "stable_charges": [1, 0, -1], "transition_levels": [{"charges": "+1/0", "above_valence_band_eV": 0.1, "below_conduction_band_eV": 1.42}, {"charges": "0/-1", "above_valence_band_eV": 0.76, "below_conduction_band_eV": 0.76}], "capture_of_a_carrier": {"charge_before": -1, "captures": "hole", "zero_phonon_line_eV": 0.76, "relaxation_energy_eV": 0.46, "mean_phonon_energy_meV": 21, "huang_rhys_factor": 21.6, "classical_barrier_to_nonradiative_capture_eV": 0.05, "emission_peak_if_radiative_eV": null, "emission_width_at_300_K_eV": null}}, "structure": {"cell": {"a": 5.962, "c": 11.097}, "sites": [["Mg", "4a", 0, 0, 0], ["Ge", "4b", 0, 0, 0.5], ["As", "8d", 0.2752, 0.25, 0.125]], "relaxed_in": "r²SCAN", "starting_structure": "a calculated one from the Materials Project"}, "ground_state": {"method": "r²SCAN", "program": "our DFT code", "energy_above_hull_meV_per_atom": 8, "magnetic_order": "none"}, "notes_on_the_results": {"notes": ["VASP then relaxed the perfect cell and four of the defect's structures in HSE06, on the same lattice. The perfect cell's atoms moved by up to 0.01 Å, which gained 0.01 eV, and the defect's structures were given the same moves beforehand. The valence-band top is the perfect cell's highest level, moved by r²SCAN's step from its k-point to the true top. The gap of 1.52 eV is HSE06's by our DFT code on r²SCAN's structure, plus the 0.01 eV by which relaxing widened it at the cell's k-point.", "With r²SCAN, VASP also relaxed the states that are stable or nearly so in a larger supercell, of 96 atoms whose images lie 13.8 Å apart, and corrected them likewise. That changed their energies by −0.10 eV at +1, +0.03 eV at 0 and −0.01 eV at −1. HSE06 wasn't run in that cell, and its energies at those charges are given the same changes.", "As the Fermi level rises through the gap, the defect's charge goes from +1 to 0, then −1. (+1/0) lies 0.10 eV above the valence-band top and 1.42 eV below the conduction-band bottom. (0/−1) lies 0.76 eV above the valence-band top and 0.76 eV below the conduction-band bottom.", "Counting from the valence-band top, the study from r²SCAN's energies, in HSE06's gap of 1.51 eV on r²SCAN's structure, has (+1/0) at 0.02 eV; (0/−1) at 0.71 eV.", "At a charge of +1, it has 2 Ge at 2.12 to 2.24 Å and 2 Mg at 2.17 Å, where As had 2 Ge at 2.43 Å and 2 Mg at 2.62 Å. At a charge of 0, with one unpaired electron and 47% of the atoms' spin on one Ge, it has 1 Ge at 1.86 Å and 2 Mg at 2.01 Å, where As had 2 Ge at 2.43 Å and 2 Mg at 2.62 Å (of which 1 Ge is now 3.36 Å away), and lies 0.8 Å off the site. At a charge of −1, it has 1 Ge at 1.84 Å and 2 Mg at 1.99 Å, where As had 2 Ge at 2.43 Å and 2 Mg at 2.62 Å (of which 1 Ge is now 3.18 Å away), and lies 0.9 Å off the site, and one Mg atom has moved 0.7 Å towards the defect's site.", "The defect's own relaxation in HSE06 gained 0.02 eV at +1, 0.01 eV at 0 and 0.02 eV at −1.", "At a charge of −1 the defect can capture a hole from the valence-band top, which frees 0.76 eV. The atoms then move, by 4.3 amu^½ Å in mass-weighted distance, and give 0.46 eV to phonons, so the emission peaks at 0.30 eV. Of that relaxation, 0.03 eV is the correction for the cell's size, mostly for the ions' polarisation beyond it. The motion and its forces are only those within the cell. By the forces that set off that motion, the phonons' mean energy is 21 meV, and so the Huang–Rhys factor is 22. That makes the band 0.23 eV wide at half its height in the cold, and 0.37 eV at 300 K. The two states' parabolas cross 0.05 eV up, which is the classical barrier to capture without light. Any error in HSE06's gap passes into these energies. Stiff modes rule the phonons' mean energy, so the Huang–Rhys factor is a lower bound. By these energies so much of what the capture frees goes to phonons that it would hardly give light, so its peak and width are only for information. In our one test, HSE06 put the emission of C in GaN 0.6 eV too low.", "The level (+1/0) lies so near the valence-band top that the charge +1 may not be stable."]}, "run_times": {"this_property": ["Our DFT code, r²SCAN single point (8 atoms, 75 k-points): 8 s on 4 vCPUs (AMD EPYC).", "Our DFT code, HSE06 single point with band energies (8 atoms, 75 k-points, bands at 5 k-points): 66 s on 16 vCPUs (AMD EPYC).", "Our DFT code, r²SCAN single point with band energies (8 atoms, 5×5×5 k-mesh, bands at 4 k-points): 11 s on 4 vCPUs (AMD EPYC).", "Our DFT code, r²SCAN DFPT Γ-point phonons, permittivity and Born charges with their ground state (8 atoms, 147 k-points, 8×8×8 k-mesh for the density and further k-points of its own for the field's response): 7.6 min on 4 vCPUs (Intel Xeon Platinum 8259CL).", "pydefect, finite-size charge corrections, 17 runs: 2 to 5 s each on 4 vCPUs, summing to 47 s.", "Its runs, timed or not, include those on the perfect crystal, and the semilocal search for the defect's structures."]}}